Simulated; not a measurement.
{"formula": "Ti5Bi", "space_group": "Cmmm", "property": "orbital make-up of the electronic states", "method": {"name": "r²SCAN, with Löwdin's projections of the states", "program": "our DFT code", "known_error": "In our tests on 61 crystals, our DFT code and VASP agreed within 0.05 eV on a centre and 1 point on a share nine times in ten, but another choice of orbitals often changes a share by 10 to 60% of itself, and typically moves a centre by 0.1 eV, or by 0.3 for an early metal's d and 0.7 for a metal's p."}, "notes": ["Our DFT code projects the states on free atoms' orbitals, made orthogonal by Löwdin's method, and our own script averages over energy, so counts and shares are approximate.", "A shell's centre is the mean energy of the middle 80% of its filled states, over all its element's atoms, and its marks are the means around their 10% and 90% points. Its count includes its share of the bonds, so a formally empty shell has one too.", "Energies are from the Fermi level, and states are counted down to −17 eV. A shell may have gaps between its marks, so its centre is a mean and needn't be a level. Weight in a distant band can pull a mark far out, and the centre too.", "Densities of states are of both spins, and are converged to about 5%, except beside narrow peaks and in dips. Those at the Fermi level are averaged over about 0.1 eV, so beside a steep edge they take in its tail.", "The rest of the states lies in shells that aren't named, such as most elements' outer s, or in no orbital, as between the atoms. Most metals' empty p shells aren't projected on, so their neighbours' counts and shares take in part of that weight.", "These states are calculated without spin–orbit coupling, which would split Bi 6p.", "The remaining notes are on the crystal's structure and ground state.", "r²SCAN can give a metal moments that are too large, or that the real one lacks, and can choose the wrong order."], "structure": {"cell": {"a": 4.15, "b": 13.269, "c": 4.045}, "sites": [["Ti", "2a", 0, 0, 0], ["Ti", "4i", 0, 0.3243, 0], ["Ti", "4j", 0, 0.1764, 0.5], ["Bi", "2c", 0.5, 0, 0.5]], "relaxed_in": "r²SCAN", "starting_structure": "a calculated one from the Alexandria database"}, "values": {"filled_shells": {"Ti 3d": {"electrons_per_atom": 3.0, "centre_eV": -1.35, "lower_mark_eV": -3.1, "upper_mark_eV": -0.4}, "Bi 6s": {"electrons_per_atom": 1.6, "centre_eV": -12.12, "lower_mark_eV": -12.6, "upper_mark_eV": -9.7}, "Bi 6p": {"electrons_per_atom": 3.9, "centre_eV": -3.93, "lower_mark_eV": -5.5, "upper_mark_eV": -1.7}}, "states_at_the_fermi_level_per_eV_per_atom": 0.84, "mean_states_per_eV_per_atom_in_ranges_from_the_fermi_level": {"−1.5 to 0 eV": 1.11, "−0.3 to 0 eV": 0.69, "0 to 0.3 eV": 1.15, "0 to 1.5 eV": 1.4}, "shares_at_the_fermi_level_percent": {"Ti 3d": 91, "Bi 6p": 2, "the rest": 7}, "states_at_the_fermi_level_per_eV_per_atom_of_its_element": {"Ti 3d": 0.91, "Bi 6s": 0.016, "Bi 6p": 0.099}}, "ground_state": {"method": "r²SCAN", "program": "our DFT code", "energy_above_hull_meV_per_atom": 19, "magnetic_order": "antiferromagnetic"}, "notes_on_the_results": {"notes": ["Within 1.5 eV of the Fermi level the density of states, per eV and atom and averaged over about 0.1 eV, is highest (2.11) at +1.35 eV. Within 1.5 eV of the Fermi level it is lowest (0.63) at −0.15 eV."]}, "run_times": {"this_property": ["Our DFT code, r²SCAN single point with density of states (12 atoms, 270 k-points, 1,440-point k-mesh for the density of states, spin-polarised): 58 s on 16 vCPUs (AMD EPYC)."]}}